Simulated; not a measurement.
{"formula": "K3Mg2ZnF9", "space_group": "P-3m1", "property": "band gap", "method": {"name": "HSE06, without phonons or spin–orbit coupling, but for the values that name the coupling", "program": "dft"}, "values": {"band_gap_eV": 8.52, "gap_type": "indirect", "valence_top_at": "A", "conduction_bottom_at": "Γ", "least_direct_gap_eV": 8.58, "least_direct_gap_at": "Γ", "band_gap_with_spin_orbit_eV": 8.51}, "structure": {"cell": {"a": 5.66, "c": 6.934}, "sites": [["K", "1a", 0, 0, 0], ["K", "2d", "1/3", "2/3", 0.336], ["Mg", "2d", "1/3", "2/3", 0.8371], ["Zn", "1b", 0, 0, 0.5], ["F", "3e", 0.5, 0, 0], ["F", "6i", 0.1686, 0.8314, 0.6697]], "relaxed_in": "r²SCAN", "starting_structure": "a calculated one from the Alexandria database"}, "ground_state": {"method": "r²SCAN", "program": "dft", "energy_above_hull_meV_per_atom": 1, "band_gap_eV": 6.85, "magnetic_order": "none"}, "notes_on_the_results": {"notes": ["The gap with spin–orbit coupling is HSE06's, less the 0.01 eV that the coupling takes from the gap in r²SCAN on this structure."], "on_the_method": {"known_error": "In our tests on 19 halides to which it gave over 6 eV, HSE06 was 2 eV narrower than the measured gap on average."}}, "run_times": {"this_property": ["HSE06 single point with band energies (15 atoms, 36 k-points, bands at 3 k-points): 15 s on 16 vCPUs (Intel Xeon).", "r²SCAN+SOC single point with band energies (15 atoms, 4×4×4 k-mesh, with a search for the band edges over many further k-points): 6 s on 16 vCPUs (Intel Xeon).", "Together these used 5.6 vCPU-minutes.", "Of these, the runs added for a study of the band edges with spin–orbit coupling (methods run: r²SCAN+SOC) used 96 vCPU-seconds.", "A calculation may also rest on runs that weren't added for it."]}}